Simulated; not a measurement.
{"formula": "Cu3Se2Cl", "space_group": "Cc", "property": "Bader charges", "method": {"name": "r²SCAN, with Bader's analysis of the density", "program": "our DFT code", "known_error": "In our tests on over 100 crystals, our DFT code's and VASP's mean charges of an element differed by 0.01 e in the median, and by about 0.3 e at most, in perchlorates, where our DFT code's match a calculation with all the electrons."}, "notes": ["Sites are numbered by element in the order of the structure's list, and are given only where an element's atoms differ by 0.05 e or more.", "A Bader charge is not an oxidation state: in a salt it's usually smaller, and in an alloy it also counts how the atoms share the space.", "Our own script averages the atoms' charges, and gives any maximum of the density on a bond between two like atoms of a non-metal or metalloid to those atoms.", "Electrons between the atoms, as in an electride, count as an atom's unless the density has a maximum there.", "The remaining notes are on the crystal's structure and ground state.", "r²SCAN binds monovalent Cu in halides too weakly against divalent Cu and the metal, by 0.3 to 0.5 eV for each Cu atom in our tests against measurement. So it makes the real CuCl, CuBr and CuI unstable, and halides with less Cu too stable."], "values": {"mean_charges_e": {"Cu": 0.56, "Se": -0.53, "Cl": -0.62}, "charges_of_unlike_sites_e": {"Cu1": 0.6, "Cu2": 0.55, "Cu3": 0.54}, "mean_basin_volumes_Å3": {"Cu": 14.4, "Se": 26.7, "Cl": 24.4}}, "structure": {"cell": {"a": 6.715, "b": 11.581, "c": 6.615, "beta": 109.75}, "sites": [["Cu", "4a", 0, 0.0867, 0], ["Cu", "4a", 0.0078, 0.2557, 0.5025], ["Cu", "4a", 0.022, 0.411, 0.0082], ["Se", "4a", 0.1341, 0.421, 0.3813], ["Se", "4a", 0.1363, 0.2469, 0.8776], ["Cl", "4a", 0.1383, 0.0828, 0.3814]], "relaxed_in": "r²SCAN", "starting_structure": "a calculated one from the Alexandria database"}, "ground_state": {"method": "r²SCAN", "program": "our DFT code", "energy_above_hull_meV_per_atom": 23, "magnetic_order": "none"}, "run_times": {"this_property": ["Our DFT code, r²SCAN single point with Bader charges (12 atoms, 448 k-points): 32 s on 16 vCPUs (Intel Xeon)."]}}